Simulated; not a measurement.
{"formula": "Rb2LiDyBr6", "space_group": "Fm-3m", "property": "dielectric response", "method": {"name": "r²SCAN perturbation theory for the field, and r²SCAN+rVV10 finite displacements for the vibrations, at 0 K", "program": "our DFT code", "known_error": "In our tests against measurements, in r²SCAN, electronic permittivities of main-group and closed-shell compounds were typically 4% too high (65 crystals), but no tested crystal had 4f in the core without being an oxide."}, "notes": ["The indices and the reflectance, at normal incidence, hold well below the gap and above the vibrations, and the polarisability is by Clausius and Mossotti's relation.", "Tensors have x along a and y in the plane of a and b, and a Born tensor is that of the atom at its site's listed position, with a row for each direction of the field.", "The listed frequencies are harmonic, at Γ and transverse, with each degenerate set given once, and a negative one is imaginary. Stability away from Γ wasn't calculated.", "The remaining notes are on the crystal's structure and ground state.", "Dy is calculated as trivalent, with its 4f electrons held in the core, so their moment and levels are left out. Its PAW file is pslibrary's, regenerated with an added f projector that was set by agreement with VASP.", "The gap in r²SCAN+rVV10 is usually too narrow, but the 4f levels that are left out, above all Pr's and Tb's, can really lie inside a wide gap, and make the real one narrower still."], "caution": "Some of these results are doubtful; see the notes after them.", "values": {"static_permittivity": null, "electronic_permittivity": 3.08, "ionic_permittivity": null, "refractive_index": 1.76, "principal_refractive_indices": [1.756, 1.756, 1.756], "birefringence": 0.0, "reflectance_below_the_gap": 0.075, "electronic_polarisability_Å3_per_formula_unit": 31.2, "static_permittivity_tensor": null, "electronic_permittivity_tensor": [[3.08, 0, 0], [0, 3.08, 0], [0, 0, 3.08]], "born_charges_e": [{"site": "Rb", "mean": 1.28}, {"site": "Li", "mean": 1.45}, {"site": "Dy", "mean": 3.59}, {"site": "Br", "mean": -1.27, "tensor": [[-2.12, 0, 0], [0, -0.84, 0], [0, 0, -0.84]]}], "infrared_active_frequencies_cm-1": [42, 77, 180, 234], "permittivity_that_each_adds": null, "other_optical_frequencies_cm-1": [-30, 42, 51, 87, 146, 192], "highest_polar_longitudinal_frequency_cm-1": 269}, "structure": {"cell": {"a": 10.848}, "sites": [["Rb", "8c", 0.25, 0.25, 0.25], ["Li", "4a", 0, 0, 0], ["Dy", "4b", 0.5, 0.5, 0.5], ["Br", "24e", 0.246, 0, 0]], "relaxed_in": "r²SCAN+rVV10", "starting_structure": "a measured one from the Crystallography Open Database"}, "ground_state": {"method": "r²SCAN+rVV10", "program": "our DFT code", "energy_above_hull_meV_per_atom": 11, "magnetic_order_without_4f_moments": "none"}, "notes_on_the_results": {"notes": ["The static permittivity is too unsure to count as a result. A vibration at Γ is imaginary, at 30i cm⁻¹, so in r²SCAN+rVV10 the crystal would distort, unless zero-point motion or heat holds it. The ions' response holds only at a minimum. Moving the atoms along the vibration at 30i cm⁻¹ would lower the space group to I4/m, R-3 or C2/m, or further, depending on how its components are combined. As calculated, the static permittivity would be 11.7.", "The lowest optical vibration's kinetic energy is 100% Br, and the highest one's 95% Li.", "The structure's symmetry forbids piezoelectricity.", "The remaining notes are on the crystal's structure and ground state.", "The crystal's relaxation began in space group I4/mmm with 10 atoms in the primitive cell, and ended within 0.03 Å of the higher symmetry of space group Fm-3m."]}, "run_times": {"this_property": ["Our DFT code, r²SCAN+rVV10 finite-difference Γ-point phonons with their ground state (10 atoms, 3×3×3 k-mesh): 9.6 min on 16 vCPUs (AMD EPYC).", "Our DFT code, r²SCAN DFPT permittivity and Born charges with their ground state (10 atoms, 3×3×3 k-mesh, 4×4×4 k-mesh for the field's response in a reduced basis, 8×8×8 k-mesh for the sum of the electric susceptibility): 65 s on 4 vCPUs (AMD EPYC).", "Together these used 2.6 vCPU-hours."]}}